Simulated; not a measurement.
{"formula": "Pd6Au5Ge", "space_group": "Immm", "property": "Mössbauer parameters", "of": {"nucleus": "197Au"}, "method": {"name": "r²SCAN", "program": "dft", "known_error": "Those of linear gold(I) were 11 to 38% too small, and those of square-planar gold(III) up to 1.9 mm/s off, most of all where the measured one is near zero."}, "notes": ["Spin–orbit coupling is left out, which can move the gradients at and beside Au. In our tests it moved some heavy elements' by next to nothing, and Bi's in Bi₂Se₃ by over half."], "values": {"sites": {"Au1": {"isomer_shift_mm_per_s": null, "quadrupole_splitting_mm_per_s": -0.53, "Vzz_1e21_V_per_m2": -4.98, "asymmetry": 0.09, "Vzz_axis": "along c"}, "Au2": {"isomer_shift_mm_per_s": null, "quadrupole_splitting_mm_per_s": 0.38, "Vzz_1e21_V_per_m2": 3.56, "asymmetry": 0.03, "Vzz_axis": "along b"}, "Au3": {"isomer_shift_mm_per_s": null, "quadrupole_splitting_mm_per_s": -0.72, "Vzz_1e21_V_per_m2": -6.66, "asymmetry": 0.28, "Vzz_axis": "along a"}}}, "structure": {"cell": {"a": 4.35, "b": 6.964, "c": 12.706}, "sites": [["Pd", "4g", 0, 0.2905, 0], ["Pd", "8l", 0, 0.2249, 0.3461], ["Au", "2b", 0, 0.5, 0.5], ["Au", "4i", 0, 0, 0.1563], ["Au", "4j", 0.5, 0, 0.3087], ["Ge", "2c", 0.5, 0.5, 0]], "relaxed_in": "r²SCAN", "starting_structure": "a calculated one from the Alexandria database"}, "ground_state": {"method": "r²SCAN", "program": "dft", "energy_above_hull_meV_per_atom": 0, "magnetic_order": "none"}, "notes_on_the_results": {"notes": ["The parameters are for atoms at rest. Velocities are for the γ ray of 77.3 keV. The splitting has the sign of eQVzz, for the ground level's tabulated quadrupole moment Q of +547 mb (Stone, IAEA, INDC(NDS)-0833, 2021). A site's number counts its element's sites in the structure's order.", "At Au1 the isomer shift comes out as +0.32 mm/s.", "At Au2 the isomer shift comes out as +0.08 mm/s.", "At Au3 the isomer shift comes out as +0.95 mm/s.", "By Löwdin's projections in the DFT code, Au1's d orbitals hold 9.75 electrons, and dxy + dx²−y² − (dxz + dyz)/2 − dz² is 0.00, with z along the axis of Vzz; Au2's d orbitals hold 9.76 electrons, and dxy + dx²−y² − (dxz + dyz)/2 − dz² is −0.01, with z along the axis of Vzz; Au3's d orbitals hold 9.74 electrons, and dxy + dx²−y² − (dxz + dyz)/2 − dz² is +0.01, with z along the axis of Vzz. These counts move charge from anions to cations, so they compare only between sites with like neighbours, and to about 0.03 electron. A positive imbalance makes Vzz more positive, but uneven p orbitals, which aren't counted, often outweigh it.", "The isomer shift is against a source in Pt, from the density at the nucleus by a straight line that is fitted to the measured shifts of 12 sites. It misses those by nearly a fifth of their range, so the shift isn't given as a value."]}, "run_times": {"this_property": ["r²SCAN single point with electric field gradients (12 atoms, 1,080 k-points): 3.0 min on 4 vCPUs (Intel Xeon).", "r²SCAN single point with electric field gradients on a coarser k-mesh as a check (12 atoms, 480 k-points): 73 s on 4 vCPUs (Intel Xeon).", "r²SCAN single point (12 atoms, 480 k-points): 17 s on 16 vCPUs (AMD EPYC).", "Together these used 21 vCPU-minutes."]}}